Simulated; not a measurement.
{"formula": "Cs2TeBr6", "space_group": "Fm-3m", "property": "the gap and the moments in a hybrid functional", "method": {"name": "a hybrid functional, starting from the crystal as relaxed in r²SCAN+rVV10", "program": "dft", "settings": {"hybrid": "r2SCANh"}, "run_in": "r²SCANh", "as_run": ["The DFT code calculated the crystal as relaxed in r²SCAN+rVV10, with no atom moved, in r²SCANh, which has 10% exact exchange at every range, with the rest of exchange and correlation from r²SCAN."], "in_general": "Bands and any moments are made self-consistent in the hybrid from the ground state's magnetic order, with atoms held and without spin–orbit coupling. The less a crystal screens, the more exact exchange it needs. In our tests against 125 nonmagnetic solids' measured gaps, HSE06 was mostly nearer where PBE0 gave under 5 eV, which averaged 0.5 too wide. PBE0 was nearer above. Beyond 6.5 eV both fell short. The DFT code gives the levels and the moments, and our own scripts find the band edges among them."}, "notes": ["The DFT code calculated the crystal as relaxed in r²SCAN+rVV10, with no atom moved, in r²SCANh, which has 10% exact exchange at every range, with the rest of exchange and correlation from r²SCAN."], "structure": {"cell": {"a": 10.866}, "sites": [["Cs", "8c", 0.25, 0.25, 0.25], ["Te", "4a", 0, 0, 0], ["Br", "24e", 0.2499, 0, 0]], "relaxed_in": "r²SCAN+rVV10", "starting_structure": "a measured one from the Crystallography Open Database"}, "values": {"band_gap_by_r²SCANh_in_eV": 2.57}, "notes_on_the_results": {"notes": ["Band gap (r²SCANh): 2.57 eV, indirect, from W to L. The least direct gap is 2.86 eV, at L. r²SCAN+rVV10's own gap is 2.10 eV, and its least direct gap is 2.38 eV."]}, "run_times": {"this_calculation": ["r²SCANh single point with band energies (9 atoms, 3×3×3 k-mesh, bands at 3 k-points): 31 s on 16 vCPUs (AMD EPYC)."]}}